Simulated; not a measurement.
{"title": "On bare wurtzite ZnO(10-10), NbCl₅ converts the oxide: one Zn atom leaves with Cl ligands, and the rest of the reagent stays", "sort": "conversion", "process": "A model of a step in thermal atomic layer etching. Materials and reagents are varied systematically, so this pair needn't be a known or workable etch.", "surface": "bare wurtzite ZnO(10-10). The reacting atom is one of the top Zn atoms, chosen for its low coordination. It starts with 3 O as neighbours.", "notation": "Each energy is that of its equation's right side less the left, so it's negative where energy is released. What isn't in square brackets is a gas.", "series": [{"series": "On oxides, NbCl₅ converts the oxide: a metal atom leaves with Cl ligands, and the rest of the reagent stays", "what_changes": "the surface", "here": "bare wurtzite ZnO(10-10)"}, {"series": "On bare wurtzite ZnO(10-10), a reagent converts the oxide: one Zn atom leaves with Cl ligands, and the rest of the reagent stays", "what_changes": "the reagent", "here": "NbCl₅"}], "method": {"slab": "The slab was cut from the bulk crystal, with 4 bilayers, of which the lowest 2 are held. Its back is bare and relaxed. For this record DFT relaxed all but the 64 held atoms of the slab's 128 (Zn₆₄O₆₄), in a periodic cell of 12.23 by 12.23 Å at 116° (1.34 nm²) that is 30 Å high.", "dft": "Plane-wave PAW DFT in our DFT code, with a cutoff of 570 eV (around which the plane waves fade out), the Γ point alone, Gaussian smearing of 0.02 eV and a dipole correction. Each gas is one molecule in a box, at the same cutoff. Structures were converged on r²SCAN+rVV10's own forces, to 0.03 eV/Å unless a doubt says otherwise, by our optimiser, in which a learned potential only chooses the next point. Each energy is then a single point with a search for lower electronic states, magnetic ones included. The values in HSE06-D3(BJ), rev-vdW-DF2, RPBE and ωB97M-V are such single points on r²SCAN+rVV10's structures, and not those methods' own minima or saddles. RPBE has no dispersion term, so can put a state that dispersion binds, as it does a large adsorbed molecule, far too high.", "search": "Each changed surface was searched with the potential PET-MAD-S 1.6, learned from r²SCAN without spin, with D3(BJ) added, in 528 relaxations from random starts, short hot dynamics, ligands placed anew and hops of anions. Only forms in which every ligand is whole and bonded to some metal atom or the new centre, and no other metal atom has moved by over 1.6 Å, were counted. Those counts include a deeper search, from new starts and with more moves of anions, for the surface with 1 Nb in place of its Zn atom, and 3 Cl adsorbed. Molecules' shapes and spins were searched with the learned potential OrbMol-v2. DFT relaxed the lowest one or few of each, and its own lowest is given. A lower form may exist."}, "known_errors": ["This sort of step hasn't been checked against measurements on surfaces.", "A search with twice the effort and another seed led DFT to a form of one of the changed surfaces over 0.1 eV lower in 11 of 46 repeated cases (by up to 1.33 eV). Those repeats were made without any deeper search. On halides, slabs with 1.5 to 2.1 times the atoms changed 12 cases' energies by 0.076 eV on average (2.1% of their mean size), and by at most 0.22. VASP, on the same structures and where it found the same total moments, changed 26 cases' energies by 0.035 eV on average (1.3% of their mean size), and by at most 0.18. A finer k-mesh changed 24 cases' energies by 0.007 eV on average (0.2% of their mean size), and by at most 0.08.", "With two or more ligands on the atom, one search alone can miss a far lower form. ", "Molecules and crystals passed our check of the changes between like cases, against measured or tabulated enthalpies, which include the vibrations that these energies lack. r²SCAN+rVV10's mean errors, with their shares of the enthalpies' mean size, were 0.17 eV (5%) for 19 sublimations of halides, 0.10 eV (9%) for 13 gaseous dimers and adducts, 0.31 eV (33%) for 9 gas reactions that each exchange two to four F for Cl (half of it from InF₃ alone) and 0.33 eV (35%) for 4 reactions that form gaseous acetylacetonates. In the first two groups its values mostly lie above the enthalpies. On r²SCAN+rVV10's structures the four shares were 4, 8, 50 and 52% in HSE06-D3(BJ); 11, 10, 39 and 46% in rev-vdW-DF2; 43, 42, 41 and 53% in RPBE; 4, 5, 35 and 24% in ωB97M-V.", "Energies are electronic ones, extrapolated to no smearing, with no zero-point, thermal or entropy terms and no spin–orbit coupling. They hold for this slab and coverage, and the slab's size wasn't varied for this case.", "These are differences between minima. No barrier was calculated, nor any decomposition of the ligands, and each gas is the one written molecule, though some would condense or form larger ones.", "A conversion counts from the free reagent and the bare surface, so it includes the binding of all that stays. The merely adsorbed reagent may lie far lower, so a negative value doesn't show that the oxide is etched."], "values": [{"quantity": "energy of the conversion", "definition": "[the starting surface] + NbCl₅ → [the surface with 1 Nb in place of its Zn atom, and 3 Cl adsorbed] + ZnCl₂", "eV": {"r²SCAN+rVV10": -3.92, "HSE06-D3(BJ)": -4.31, "rev-vdW-DF2": -3.65, "RPBE": -3.35, "ωB97M-V": -4.48}, "agreement": "The 4 methods with dispersion agree on the sign, and span 0.83 eV, or 21% of r²SCAN+rVV10's value. RPBE, without dispersion, has the same sign as r²SCAN+rVV10."}], "notes": ["In the converted surface, 1 of the surface's own O has changed site. That state's energy includes this, on which the methods can differ much."], "states": {"about": "All of these are r²SCAN+rVV10's, unless a key names another method. An atom's number is its place in the cell, and a bonded neighbour is any atom within about 1.3 times the sum of the covalent radii. A slab's gap and edges are those of the whole thin slab at its k-points, surface states and underside included, so they aren't the material's own. Where a molecule has no bound empty level, its LUMO is a state of its box. The dipole is the whole cell's, and is positive where its positive end is on top. Numbers differ from state to state. Positions are those of the reacting atom, its ligands and their bonded neighbours, or of the atoms around a vacancy, with the vacuum along +z.", "each": [{"state": "the starting surface", "formula": "Zn₆₄O₆₄", "bonded_neighbours_Å": {"Zn115": "O123 1.84, O107 1.91, O110 1.91"}, "bonds_that_tie_it_to_the_surface_Å": {"Zn115": [1.84, 1.91, 1.91]}, "bader_charges_e": {"Zn115": 1.25}, "gap_eV": {"r²SCAN+rVV10": 1.26, "HSE06-D3(BJ)": 2.55}, "band_edges_from_the_vacuum_eV": {"r²SCAN+rVV10": {"highest_filled": -5.91, "lowest_empty": -4.65}, "HSE06-D3(BJ)": {"highest_filled": -6.72, "lowest_empty": -4.17}}, "dipole_e_Å": -0.02, "positions_Å": "O107 -3.77 9.94 14.35; O110 -5.47 7.20 14.35; Zn115 -3.92 8.13 14.97; O123 -2.39 7.18 15.32"}, {"state": "NbCl₅", "formula": "NbCl₅", "bonded_neighbours_Å": {"Nb1": "Cl6 2.27, Cl4 2.27, Cl5 2.27, Cl2 2.32, Cl3 2.32"}, "bader_charges_e": {"Nb1": 2.41, "Cl6": -0.47}}, {"state": "the surface with 1 Nb in place of its Zn atom, and 3 Cl adsorbed", "formula": "NbZn₆₃O₆₄Cl₃", "other_starts_relaxed_by_dft_lie_higher_by_eV": [0.06, 0.13, 0.32], "bonded_neighbours_Å": {"Nb128": "O127 1.79, O122 1.85, O110 1.91, O107 2.19, Cl130 2.48"}, "bonds_that_tie_it_to_the_surface_Å": {"Nb128": [1.79, 1.85, 1.91, 2.19]}, "ligands'_bonds_to_metal_atoms_Å": ["Cl: Cl129–Zn103 2.44, Cl129–Zn104 2.41, Cl129–Zn119 2.53", "Cl: Cl130–Zn115 2.47, Cl130–Nb128 2.48", "Cl: Cl131–Zn116 2.31, Cl131–Zn117 2.32"], "bader_charges_e": {"Nb128": 2.69, "Cl129": -0.65, "Cl130": -0.62, "Cl131": -0.6, "sum over the ligands": -1.87}, "gap_eV": {"r²SCAN+rVV10": 1.34, "HSE06-D3(BJ)": 2.64}, "band_edges_from_the_vacuum_eV": {"r²SCAN+rVV10": {"highest_filled": -6.45, "lowest_empty": -5.11}, "HSE06-D3(BJ)": {"highest_filled": -7.32, "lowest_empty": -4.68}}, "dipole_e_Å": -0.41, "positions_Å": "Zn103 -7.25 8.12 14.36; Zn104 -5.39 11.08 14.39; O107 -3.86 9.88 14.38; O110 -5.38 7.69 14.13; Zn115 -2.43 10.86 15.37; Zn116 -7.19 2.63 15.39; Zn117 -5.75 5.17 16.00; Zn119 -9.19 11.38 15.10; O122 -2.63 7.26 15.17; O127 -5.15 6.96 16.64; Nb128 -4.23 8.09 15.59; Cl129 -7.11 10.10 15.77; Cl130 -3.64 9.83 17.26; Cl131 -6.95 3.75 17.39"}, {"state": "ZnCl₂", "formula": "ZnCl₂", "bonded_neighbours_Å": {"Zn1": "Cl3 2.05, Cl2 2.05"}, "bader_charges_e": {"Zn1": 1.09, "Cl2": -0.55, "Cl3": -0.55}, "homo_lumo_gap_eV": {"r²SCAN+rVV10": 5.9, "HSE06-D3(BJ)": 6.79}, "positions_Å": "Zn1 8.00 8.00 8.00; Cl2 9.57 6.68 8.10; Cl3 6.44 9.32 7.91"}]}, "run_times": ["r²SCAN+rVV10 relaxation in our DFT code, with the learned potential PET-MAD choosing the steps, 5 runs (128 to 131 atoms): 30 to 122 s each on 16 vCPUs (AMD EPYC, AMD EPYC 9755).", "r²SCAN+rVV10 single point in our DFT code, with a search for lower electronic states, 5 runs (128 to 131 atoms): 71 to 181 s each on 16 vCPUs (AMD EPYC, Intel Xeon).", "search for low forms with the learned potential PET-MAD and D3(BJ), 3 runs (129 to 131 atoms): 1,637 to 2,463 s each on 16 vCPUs (AMD EPYC, Intel Xeon).", "search for low forms with the learned potential PET-MAD and D3(BJ), 2 runs (128 to 129 atoms): 1,570 to 2,413 s each on 32 vCPUs (AMD EPYC).", "rev-vdW-DF2 single point in our DFT code, with a search for lower electronic states, 2 runs (128 to 131 atoms): 40 to 79 s each on 16 vCPUs (AMD EPYC, Intel Xeon).", "RPBE single point in our DFT code, with a search for lower electronic states, 2 runs (128 to 131 atoms): 31 to 40 s each on 16 vCPUs (AMD EPYC).", "HSE06-D3(BJ) single point in our DFT code, with a search for lower electronic states (128 atoms): 13 s on one H200.", "ωB97M-V single point in our DFT code, with a search for lower electronic states (128 atoms): 30 s on one H100.", "search for a molecule's low forms with the learned potential OrbMol-v2, 2 runs (3 to 6 atoms): 17 to 24 s each on 8 vCPUs (AMD EPYC).", "r²SCAN+rVV10 relaxation of a molecule in our DFT code, with the learned potential OrbMol-v2 choosing the steps, 2 runs (3 to 6 atoms): 16 to 29 s each on 16 vCPUs (AMD EPYC).", "r²SCAN+rVV10 single point of a molecule in our DFT code, with a search for lower electronic states, 2 runs (3 to 6 atoms): 41 to 67 s each on 8 vCPUs (AMD EPYC).", "rev-vdW-DF2 single point of a molecule in our DFT code, with a search for lower electronic states, 2 runs (3 to 6 atoms): 23 to 49 s each on 8 vCPUs (AMD EPYC).", "RPBE single point of a molecule in our DFT code, with a search for lower electronic states, 2 runs (3 to 6 atoms): 10 to 21 s each on 8 vCPUs (AMD EPYC).", "HSE06-D3(BJ) single point of a molecule in our DFT code, with a search for lower electronic states (6 atoms): 12 s on one H200.", "ωB97M-V single point of a molecule in our DFT code, with a search for lower electronic states (6 atoms): 22 s on one H200.", "HSE06-D3(BJ) single point in our DFT code, with a search for lower electronic states (131 atoms): 405 s on 16 vCPUs (AMD EPYC).", "ωB97M-V single point in our DFT code, with a search for lower electronic states (131 atoms): 1,814 s on 16 vCPUs (Intel Xeon).", "HSE06-D3(BJ) single point of a molecule in our DFT code, with a search for lower electronic states (3 atoms): 24 s on 8 vCPUs (AMD EPYC).", "ωB97M-V single point of a molecule in our DFT code, with a search for lower electronic states (3 atoms): 72 s on 8 vCPUs (AMD EPYC)."]}